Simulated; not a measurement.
{"formula": "Fe3Ge", "space_group": "Fm-3m", "property": "plasma frequency and Fermi velocity", "method": {"name": "r²SCAN", "program": "The DFT code and BoltzTraP2 26.3.1", "known_error": "In our tests on 28 metals, its plasma frequencies missed the measured ones by 13% in the median and were mostly too high, most of all in the magnets Fe and FeSn, at 1.7 and 2.6 times the measured."}, "notes": ["BoltzTraP2 interpolated the bands from 145 irreducible k-points. The sums over the Fermi surface are at 300 K, without spin–orbit coupling. The plasma frequency is Drude's, unscreened. All electrons are taken to have one mean free path λ, which isn't calculated. Correlations that make electrons heavier are left out.", "These are the figures of the magnetic order that is given, and can change much with that order.", "The remaining notes are on the crystal's structure and ground state.", "A real form can lie above another if it is made at high pressure or temperature. DFT can also misrank two forms, as r²SCAN puts rutile above anatase, and hcp Co above bcc.", "r²SCAN puts the magnetic metals Cr, Fe and Co too low in energy beside many of their compounds, so one that has been made can seem unstable, most of all where that element is among its competing phases.", "r²SCAN can give a metal moments that are too large, or that the real one lacks, and can choose the wrong order."], "structure": {"cell": {"a": 5.753}, "sites": [["Fe", "4a", 0, 0, 0], ["Fe", "8c", 0.25, 0.25, 0.25], ["Ge", "4b", 0.5, 0.5, 0.5]], "relaxed_in": "r²SCAN", "starting_structure": "a calculated one from the Materials Project"}, "values": {"plasma_frequency_eV": 6.16, "rms_fermi_velocity_1e5_m_per_s": 5.01, "resistivity_times_mean_free_path_1e-16_ohm_m2": 8.09, "spin_polarisation_of_current_percent": 69}, "ground_state": {"method": "r²SCAN", "program": "dft", "energy_above_hull_meV_per_atom": 65, "magnetic_order": "ferromagnetic"}, "notes_on_the_results": {"notes": ["The mean plasma frequency is 5.67 eV for the majority spin and 2.41 eV for the minority spin, which add in squares. In these sums the two spins have 0.19 and 0.50 states per eV and atom, with root-mean-square velocities of 8.82 and 2.30 × 10⁵ m/s. With one relaxation time, the current's spin polarisation is 69%, in favour of the majority spin.", "The remaining notes are on the crystal's structure and ground state.", "The crystal lies 65 meV per atom above another structure of this formula, one from the Materials Project in space group Pm-3m."]}, "run_times": {"this_property": ["r²SCAN single point with band energies, 3 runs (4 atoms, 16×16×16 k-mesh, spin-polarised): from 24 s (bands at 72 k-points) to 27 s (bands at 320 k-points) on 4 vCPUs (AMD EPYC), summing to 76 s.", "BoltzTraP2, band interpolation and Boltzmann transport, 2 runs (4 atoms, 6 bands): 13 s (72 irreducible k-points) and 14 s (145 irreducible k-points) on 4 vCPUs (AMD EPYC).", "Together these used 6.9 vCPU-minutes."]}}